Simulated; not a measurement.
{"title": "Diffusion of Y through RhAl, by Rh vacancies", "series": ["Guests in RhAl, on the Rh site", "Y in intermetallic compounds, on a host atom's site"], "method": "Plane-wave PAW DFT in our DFT code, in a neutral periodic cell of the ideal crystal, of fixed size, at 0 K, with no zero-point energy or spin–orbit coupling. The learned potential PET-OMat-S 1.0 proposed starting structures, and gives none of the values. r²SCAN relaxed them with quicker settings: a 2×2×2 k-mesh, a smearing of 0.2 eV, coarser grids, larger cores for a host's late metals, and plane waves that fade out around 390 eV. r²SCAN's energies are single points at those structures, on a 8×8×8 mesh (interpolated from a coarser one) with that cutoff at 450 eV and a search for lower electronic and magnetic states, and are extrapolated from a smearing of 0.1 eV to none. PBEsol, RPBE and optB86b-vdW gave single points on the coarse mesh, with spin only where r²SCAN has moments and with those structures stretched to each one's own lattice, and take r²SCAN's correction for the mesh.", "search": "The potential found 7 forms and tried 37 paths between them. r²SCAN then made 8 relaxations, screened the saddles that could matter by single points, and made 5 climbing-image elastic bands, from bent starts. No saddle's vibrations were calculated. The search allows one vacancy, within 5.4 Å of the guest, and at most one host atom on a wrong site, so it leaves out clusters of vacancies. This is diffusion through the perfect lattice, while in a real film grain boundaries are often much faster.", "definitions": "The migration barrier is the highest saddle of the lowest path found on which the guest can travel without end, over the defect's lowest form. The pair has to travel as a whole, so the vacancy must also get round the guest, or leave it and come back. A binding energy is positive where the two attract. The activation energies are the highest saddle over the lone guest on its site, with and without the cost of making the vacancy, and hold at low temperature while few guests are paired. But where a vacancy costs less than the binding energy, most guests on these sites are paired in equilibrium, so the one with equilibrium vacancies counts from the pair, and equals the migration barrier. Clusters aren't allowed for. A guest that prefers another sort of site has to pay that difference too. A removed host atom goes to a reservoir at either of two limits. Each is where the host meets that pure element (face-centred cubic Rh; face-centred cubic Al) or, if that comes first, where the other element's vacancies cost nothing. Each method has its own limits, which are named as in r²SCAN. These are outer bounds, which ignore antisites, the host's other compounds and any that the guest would form. A relaxation volume is by how much the defect would swell a free crystal, and directions are on the conventional cell's three axes.", "known_errors": "Against measurements, the main method's activation energies with equilibrium vacancies, taken at a pure element's chemical potential or midway between the two and not at these records' narrower limits, were 51% off on average (2.25 eV, and at worst 101% too high, for Mo in MoSi₂) for 10 cases in TiC, ZrC, NbC, NiAl, MoSi₂, TiSi₂, CoSi₂ and TiN, and 9 were too high. That misses our mark for the values. The other functionals erred alike. The cell's size and the search's limits explain a part. The rest, which wasn't tested, is probably that real samples are off stoichiometry, and diffuse by clusters of defects or along boundaries. So diffusion in a real film may be many decades faster. The barrier wasn't checked apart from the other terms. In tests, a final mesh 1.6 times as dense moved 9 barriers by 0.01 eV on average (0.4% of their size, and 0.03 eV at most), and 21 vacancies' formation energies by 0.03 eV on average (1.4% of their size, and 0.13 eV at most). Cells of twice the size moved 14 barriers by 0.09 eV on average (3.0% of their size, and 0.39 eV at most), and 12 vacancies' formation energies by 0.07 eV on average (2.3% of their size, and 0.29 eV at most). VASP in our DFT code's place moved 7 barriers by 0.01 eV on average (0.3% of their size, and 0.02 eV at most), and 4 vacancies' formation energies by 0.01 eV on average (0.3% of their size, and 0.02 eV at most). The search can miss a lower path or form. Of 53 routes that a test searched again, twice as hard and with other potentials, 4 ended with a saddle or a resting form over 0.1 eV lower, and 2 with one that much higher, by up to 23% of the barrier. Binding energies are less sure in proportion. The denser mesh moved 7 of them by 0.03 eV on average (9% of their size, and 0.06 eV at most), and the larger cells moved 10 by 0.04 eV (10%, and 0.14 eV at most).", "doubts": ["Some of these results are doubtful; see the notes after them."], "host": {"name": "RhAl", "structure": "CsCl type", "space_group": "Pm-3m (221)", "r²SCAN lattice constants, Å": [2.979, 2.979, 2.979], "r²SCAN bulk modulus, GPa": 213, "supercell": "108 sites, at least 12.64 Å from their images", "formation energy, eV per atom": {"r²SCAN": -1.16, "PBEsol": -1.09, "RPBE": -1.06, "optB86b-vdW": -1.07}, "r²SCAN mean Bader charges, e": {"Rh": -2.15, "Al": 2.15}, "r²SCAN chemical potentials, in eV from the pure elements'": {"Rh-rich (where Al vacancies cost nothing)": {"Rh": -0.2, "Al": -2.13}, "Al-rich (where Rh vacancies cost nothing)": {"Rh": -1.98, "Al": -0.34}}}, "values": {"migration barrier, eV": {"r²SCAN": 3.76, "PBEsol": 3.7, "RPBE": 3.33, "optB86b-vdW": 3.51}, "vacancy's formation energy, eV": {"against pure Rh": {"r²SCAN": 1.98, "PBEsol": 1.94, "RPBE": 1.82, "optB86b-vdW": 1.85}, "Rh-rich (where Al vacancies cost nothing)": {"r²SCAN": 1.78, "PBEsol": 1.94, "RPBE": 1.59, "optB86b-vdW": 1.73}, "Al-rich (where Rh vacancies cost nothing)": {"r²SCAN": 0.0, "PBEsol": 0.0, "RPBE": 0.0, "optB86b-vdW": 0.0}}, "activation energy with equilibrium vacancies, eV": {"Rh-rich (where Al vacancies cost nothing)": {"r²SCAN": 5.16, "PBEsol": 5.27, "RPBE": 4.58, "optB86b-vdW": 4.89}, "Al-rich (where Rh vacancies cost nothing)": {"r²SCAN": 3.76, "PBEsol": 3.7, "RPBE": 3.33, "optB86b-vdW": 3.51}}, "binding energy of the lowest pair, eV": {"r²SCAN": 0.38, "PBEsol": 0.36, "RPBE": 0.33, "optB86b-vdW": 0.35}, "activation energy at a fixed concentration of vacancies, eV": {"r²SCAN": 3.38, "PBEsol": 3.34, "RPBE": 2.99, "optB86b-vdW": 3.16}, "r²SCAN binding energy of a pair 5.16 Å apart, eV": 0.38, "the path's highest hop that moves the guest": {"in which": "the guest moves 2.84 Å", "its top over the lowest pair, eV": {"r²SCAN": 1.85, "PBEsol": 1.82, "RPBE": 1.72, "optB86b-vdW": 1.77}}, "directions": "That barrier is for travel in all three dimensions.", "agreement": "r²SCAN, PBEsol, RPBE and optB86b-vdW put the migration barrier from 3.33 to 3.76 eV, a spread of 11% of r²SCAN's value."}, "rates": {"about": "Each is log₁₀ of a rate in s⁻¹, as ν exp(−E/kT) with that functional's energy. ν is 4.3 THz, the frequency in a sine-shaped well of the limiting hop's r²SCAN height, length and mass. That leaves out the entropy and the number of equivalent hops, which can add two or more decades, and an error of 0.1 eV is 0.75 decades at 400 °C.", "one pair's passages over the highest saddle": {"100 °C": {"r²SCAN": -38.2, "PBEsol": -37.3, "RPBE": -32.3, "optB86b-vdW": -34.7}, "400 °C": {"r²SCAN": -15.5, "PBEsol": -15.0, "RPBE": -12.3, "optB86b-vdW": -13.6}, "800 °C": {"r²SCAN": -5.0, "PBEsol": -4.7, "RPBE": -3.0, "optB86b-vdW": -3.8}}}, "the lowest form, in r²SCAN": {"form": "The guest is on a site of Rh, 0.17 Å from its centre. Empty site: Rh (5.0 Å from the guest).", "guest's nearest atoms' distances, Å": {"Al": [2.75, 2.75, 2.75, 2.81, 2.81, 2.81, 2.86, 2.91], "Rh": [2.87, 2.87, 2.88, 3.06, 3.06, 3.06]}, "guest's Bader charge, e": 1.33, "guest's Bader volume, Å³": 13.3, "guest's moment, μB": 0.0, "relaxation volume, Å³": 11.7, "atoms around the guest (x y z from it, Å)": "Al 1.73 1.51 1.51; Al -1.51 -1.73 1.51; Al -1.51 1.51 -1.73; Al 1.69 -1.69 1.48; Al 1.69 1.48 -1.69; Al -1.48 -1.69 -1.69; Al 1.65 -1.65 -1.65; Rh 0.10 -0.10 2.87; Rh 0.10 2.87 -0.10; Rh -2.87 -0.10 -0.11; Al -1.68 1.68 1.68; Rh 3.06 -0.10 -0.10; Rh 0.09 -3.06 -0.10; Rh 0.09 -0.09 -3.06"}, "the highest saddle, in r²SCAN": {"on a hop in which": "an atom of Rh moves 3.04 Å", "that atom's nearest atoms' distances, Å": {"Al": [2.32, 2.32, 2.35, 2.35]}, "guest's nearest atoms' distances, Å": {"Al": [2.76, 2.76, 2.76, 2.76, 2.82, 2.82, 2.84, 2.85], "Rh": [2.93, 2.98, 2.99, 2.99, 3.06, 3.14]}, "guest's Bader charge, e": 1.32, "guest's Bader volume, Å³": 13.7, "guest's moment, μB": 0.0, "relaxation volume, Å³": 19.5, "atoms around the guest (x y z from it, Å)": "Al -1.82 -1.63 1.27; Al 1.82 -1.63 1.27; Al -1.65 1.70 1.42; Al 1.65 1.70 1.42; Al 1.58 -1.53 -1.77; Al -1.57 -1.53 -1.77; Al -1.55 1.60 -1.76; Al 1.55 1.60 -1.76; Rh 0.00 -2.92 -0.17; Rh 0.00 2.98 -0.17; Rh -2.98 0.06 -0.20; Rh 2.99 0.06 -0.20; Rh 0.00 -1.44 2.70; Rh 0.00 0.04 -3.14"}, "path": {"about": "Energies here are r²SCAN's with the quicker settings, over form A, which is the lowest with the final ones. These hops can be repeated without end, and each round advances the guest by 2.11 Å along [1 0 -1] on average.", "forms": {"A": {"energy, eV": 0.0, "form": "The guest is on a site of Rh, 0.17 Å from its centre. Empty site: Rh (5.0 Å from the guest)."}, "B": {"energy, eV": 0.03, "form": "The guest is on a site of Rh, 0.04 Å from its centre. Empty site: Rh (4.2 Å from the guest)."}, "C": {"energy, eV": 1.05, "form": "The guest is on a site of Rh, 0.07 Å from its centre. Empty site: Rh (2.9 Å from the guest)."}}, "hops": [{"from": "B", "to": "C", "in which": "an atom of Rh moves 3.04 Å", "top, eV": 3.72}, {"from": "C", "to": "C", "in which": "the guest moves 2.84 Å", "top, eV": 1.9}, {"from": "C", "to": "B", "in which": "an atom of Rh moves 3.04 Å", "top, eV": 3.72}]}, "notes_on_the_results": {"doubts": ["In r²SCAN the guest and a vacancy on the Rh sites still attract by 0.38 eV when 5.16 Å apart. If that comes from the cell's size, that site's solution, binding and activation energies are off by up to as much.", "A host atom's hop limits the path, and atoms can take wrong sites well under its top. Cycles with two host atoms on wrong sites weren't tried, so the barrier is an upper bound."]}, "run_times": ["r²SCAN relaxation of the perfect supercell, in our DFT code (108 atoms): 87 s on 16 vCPUs (AMD EPYC).", "r²SCAN single points at the full cutoff, on the fine mesh with a search for lower electronic states, and on the coarse mesh, in our DFT code, 7 runs (107 to 108 atoms): 41 to 55 s each on one H100.", "single points in PBEsol, RPBE, optB86b-vdW, in our DFT code, 4 runs (107 to 108 atoms): 10 to 20 s each on one H100.", "relaxations of a reference crystal or molecule in each functional, in our DFT code, 8 runs (1 to 2 atoms): 5 to 16 s each on 8 vCPUs (AMD EPYC).", "a search for forms and paths with the learned potential PET-OMat-S 1.0, which only proposes structures (107 atoms): 254 s on 8 vCPUs (Intel Xeon).", "a stretch of the search for the lowest path, which is many r²SCAN relaxations and elastic bands, in our DFT code (107 atoms): 114 s on one H100.", "a search for single sites' forms with the learned potential PET-OMat-S 1.0, which only proposes structures, 2 runs (107 to 108 atoms): 46 to 233 s each on 4 vCPUs (AMD EPYC).", "r²SCAN relaxations of one site, in our DFT code, 2 runs (107 to 108 atoms): 32 to 36 s each on 8 vCPUs (AMD EPYC, AMD EPYC 9755)."]}